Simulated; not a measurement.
{"material": "amorphous SiO₂/largely crystalline HfO₂ with an oxide layer of 75% Gd and 25% Mg", "family": "dipole layers between amorphous silica and largely crystalline hafnia", "design": {"dopant": "Gd", "codopant": "Mg", "share": 25}, "added_cations_1e14_per_cm2": {"Gd": 5.44, "Mg": 1.81}, "method": "Learned potentials made this structure. NEP89 quenched the two films, and PET-MAD relaxed them, and then, with every mass set to 25 u, melted the middle of the stack at 5000 K, held it at 3200 K for 4.5 ps, cooled it to 1400 K in 9 ps and then to 100 K, and relaxed it. r²SCAN in VASP at 420 eV (PAW, Γ point, dipole correction) then relaxed it for up to 12 steps, towards 0.12 eV/Å. Atoms tagged 0 stayed where the potentials put them, and those tagged 2 moved as one body. A threshold shift is the vacuum step of a blank, which is the same stack with a layer of HfO₂, less this stack's. The learned potential is poor for open 4f shells, so it melted Y in place of Gd, and only the DFT relaxation tells the two apart. There Gd is trivalent, with its 4f electrons held in the core, so their levels are left out of the gap. Our DFT code has no PAW file of Eu, Gd or Yb with 4f in the core, so VASP calculated these cells. The undoped ones are our DFT code's.", "check_against_measurements": "This method missed its check: for six elements, differences between mean shifts were 0.32 V off, where 0.25 was allowed and predicting no change gives 0.44. That supports a large change's direction, and not its size. The other quantities are unchecked. Measured with Gd alone, in other stacks: about −0.35 V from a cap of unknown dose, though +0.11 V without the gate's silicon overlayer (Caraveo-Frescas et al., Applied Physics Letters, 2012).", "limits": "There is no silicon channel, gate metal or fixed charge, and the layer was put at the interface by hand. The potentials have no explicit long-range electrostatics. PET-MAD's energies favour large dipoles more than r²SCAN's do, so it probably exaggerates differences between layers. The slab's free faces can set its gap. The melt's height is fixed by an assumed volume for each oxide, which the added thickness mostly repeats.", "note": "This is one small glass. Its step scatters from glass to glass by 0.6 to 1.2 V, depending on the layer, so only the mean of many is a prediction. A state's shares are of its weight inside VASP's PAW spheres, and another division would give other shares.", "zero_of_the_shifts": "The blank only adds HfO₂ to HfO₂, which should shift nothing, yet its vacuum step lies 0.26 ± 0.05 V from that of the stack with no layer, for an unknown cause. So the zero of these shifts is unsure by about that much, and those from the blank were mostly more negative than the measured ones.", "threshold_shift_of_all_cells_V": {"mean": -0.456, "standard_error": 0.075, "cells": 126, "mean_from_the_stack_with_no_layer": -0.186}, "r2SCAN": {"vacuum_step_hafnia_less_silica_eV": 1.087, "slab_gap_eV": 3.955, "highest_filled_state_shares": {"Si": 0.0, "O": 0.93, "Hf": 0.01, "Gd": 0.04, "Mg": 0.01}, "lowest_empty_state_shares": {"Si": 0.35, "O": 0.55, "Hf": 0.04, "Gd": 0.06, "Mg": 0.0}, "threshold_shift_V": -1.484, "largest_force_left_eV_per_angstrom": 0.098, "dopants": {"Gd": {"effective_coordination_number": 5.36, "oxygen_bond_angstrom": 2.301, "share_of_its_oxygens_on_Si": 0.36, "share_of_its_oxygens_on_Hf": 0.64}, "Mg": {"effective_coordination_number": 4.82, "oxygen_bond_angstrom": 2.016, "share_of_its_oxygens_on_Si": 0.25, "share_of_its_oxygens_on_Hf": 0.75}}, "Si_O_Si_bridges": 43, "oxygens_on_one_Si": 9, "O_O_bonds": 0}, "structure_from_the_learned_potentials": {"cell_angstrom": [10.5, 10.5, 30.0], "elements": "Si O O Si Si Si Si O O Si Si O Si O O O O O O Si O O Si O O O O Si O Si O Si O O O O O O Si O O O Si O Si O Si Si O Si O Si Si O O Si O O O O O O O Si O Si O O O O O O O O O O Hf O O O O O O Hf Hf O Hf Hf Hf Hf O Hf O O Hf Hf Hf O O O O O O Hf Hf O O O O O O O Hf O O Hf O O O O O Hf O Hf O O O O O O O Hf O Hf O Hf Hf O O O Hf O Hf Hf O O Gd Gd O Gd O Gd O O Gd O O O Gd Mg O O Mg", "tags": "1110011111001010100011011001101010001010101110000111001010011011011101011112112112111111121112112111212211211121221112212111221212211211211122111111111111111111111", "positions_angstrom": [[0.704, 0.531, 13.408], [4.165, 4.797, 10.592], [3.928, 7.345, 10.838], [3.596, 3.694, 6.666], [5.059, 10.08, 8.486], [7.842, 4.859, 12.127], [10.498, 3.694, 12.981], [6.509, 5.133, 12.938], [6.869, 1.721, 14.176], [3.31, 9.739, 13.922], [6.963, 6.134, 8.254], [6.933, 4.547, 8.544], [9.419, 10.214, 11.196], [4.485, 0.013, 5.276], [8.269, 6.402, 11.7], [4.47, 0.942, 7.79], [7.112, 6.462, 18.802], [0.477, 1.61, 7.933], [4.698, 9.013, 7.338], [1.615, 8.083, 7.125], [1.855, 5.841, 10.922], [10.232, 5.788, 9.402], [4.222, 6.594, 6.619], [8.396, 0.72, 11.971], [8.925, 4.226, 13.186], [10.227, 4.294, 7.275], [6.672, 10.283, 8.653], [4.712, 8.668, 11.256], [4.837, 2.99, 12.7], [5.058, 1.201, 6.273], [2.478, 8.497, 14.407], [3.952, 9.093, 5.874], [9.952, 0.163, 9.747], [4.401, 7.62, 5.338], [2.312, 8.982, 5.916], [0.42, 6.954, 7.053], [4.282, 10.43, 15.063], [8.428, 6.353, 7.551], [4.193, 3.456, 9.75], [5.656, 6.439, 7.361], [8.696, 8.788, 10.899], [4.059, 3.789, 8.214], [4.97, 1.997, 11.528], [3.628, 2.127, 10.546], [7.273, 3.299, 9.488], [4.502, 2.638, 5.822], [7.608, 0.792, 7.754], [0.862, 3.185, 7.75], [8.03, 2.126, 8.625], [7.599, 7.638, 10.883], [9.911, 3.156, 15.5], [0.788, 4.866, 10.245], [9.959, 5.845, 7.792], [2.048, 3.235, 6.65], [0.66, 7.452, 16.262], [10.395, 0.1, 8.187], [6.972, 7.138, 9.5], [1.39, 3.783, 9.177], [3.802, 5.15, 6.018], [4.571, 9.652, 9.957], [5.892, 0.734, 11.835], [8.996, 0.065, 7.325], [0.88, 4.688, 13.9], [3.388, 5.947, 11.474], [0.916, 9.347, 7.926], [7.1, 0.619, 13.003], [5.776, 2.776, 10.035], [6.262, 8.179, 11.676], [6.688, 1.162, 6.438], [0.145, 3.953, 11.388], [2.917, 7.122, 7.534], [7.934, 3.856, 10.838], [3.882, 10.102, 20.766], [1.308, 0.637, 20.528], [9.083, 2.662, 20.051], [6.802, 0.193, 24.724], [5.848, 6.569, 16.982], [1.562, 4.938, 16.563], [8.732, 5.969, 23.084], [1.484, 3.244, 20.004], [3.988, 6.235, 16.178], [9.996, 3.929, 22.343], [0.213, 10.113, 12.157], [8.317, 4.372, 19.107], [8.061, 8.344, 19.239], [9.291, 5.329, 17.554], [5.401, 2.941, 18.682], [5.304, 6.302, 20.138], [0.15, 2.299, 21.33], [5.33, 5.769, 23.594], [9.047, 7.563, 20.901], [5.623, 2.361, 21.856], [8.904, 10.077, 20.043], [3.642, 9.36, 23.552], [8.402, 1.102, 18.69], [10.398, 5.868, 21.797], [7.669, 7.547, 22.378], [2.203, 6.565, 18.518], [6.258, 8.201, 15.902], [5.301, 4.613, 17.538], [6.714, 4.77, 24.568], [6.929, 5.569, 15.495], [0.434, 7.47, 22.848], [5.562, 9.812, 23.534], [1.743, 1.573, 18.694], [8.624, 0.088, 16.638], [7.476, 2.636, 22.634], [6.312, 6.046, 21.875], [5.455, 1.562, 17.074], [3.62, 3.107, 15.261], [2.054, 2.432, 22.469], [3.728, 7.392, 21.202], [2.806, 0.504, 22.296], [6.128, 7.84, 23.704], [0.358, 2.118, 13.195], [5.741, 10.145, 20.127], [3.33, 2.883, 18.002], [6.448, 0.225, 21.917], [4.688, 4.056, 22.571], [6.503, 8.344, 20.719], [3.576, 6.5, 24.096], [2.895, 3.964, 21.346], [10.038, 5.45, 19.861], [9.766, 8.784, 15.822], [8.611, 9.226, 22.995], [9.955, 0.761, 22.439], [6.475, 1.507, 19.84], [8.967, 2.356, 24.673], [9.282, 8.112, 17.72], [1.903, 5.595, 22.062], [4.522, 1.246, 23.12], [0.252, 6.655, 18.247], [7.615, 2.898, 17.926], [8.244, 0.885, 23.555], [3.859, 4.937, 19.769], [10.293, 9.296, 21.559], [8.368, 4.012, 23.769], [6.838, 9.813, 18.412], [0.72, 8.237, 19.851], [4.187, 2.411, 20.467], [2.526, 7.628, 22.852], [1.521, 9.559, 22.6], [3.564, 1.42, 16.32], [3.191, 5.012, 17.68], [4.764, 7.524, 18.586], [3.547, 5.908, 13.047], [6.882, 7.389, 13.991], [2.825, 8.575, 19.336], [1.589, 1.684, 16.458], [2.28, 6.422, 14.809], [7.127, 9.71, 13.801], [9.252, 5.103, 15.462], [4.18, 9.348, 12.595], [2.994, 0.092, 18.102], [5.628, 3.699, 14.53], [6.454, 4.218, 20.007], [8.925, 7.488, 14.645], [10.322, 1.31, 18.207], [6.52, 10.411, 15.939], [1.439, 3.371, 15.413], [0.014, 10.43, 14.758], [2.318, 0.481, 13.502], [10.105, 1.397, 16.182]]}, "structure_after_r2SCAN": {"cell_angstrom": [10.5, 10.5, 30.0], "elements": "Si O O Si Si Si Si O O Si Si O Si O O O O O O Si O O Si O O O O Si O Si O Si O O O O O O Si O O O Si O Si O Si Si O Si O Si Si O O Si O O O O O O O Si O Si O O O O O O O O O O Hf O O O O O O Hf Hf O Hf Hf Hf Hf O Hf O O Hf Hf Hf O O O O O O Hf Hf O O O O O O O Hf O O Hf O O O O O Hf O Hf O O O O O O O Hf O Hf O Hf Hf O O O Hf O Hf Hf O O Gd Gd O Gd O Gd O O Gd O O O Gd Mg O O Mg", "tags": "1110011111001010100011011001101010001010101110000111001010011011011101011112112112111111121112112111212211211121221112212111221212211211211122111111111111111111111", "positions_angstrom": [[0.66, 0.426, 13.382], [4.172, 4.784, 10.58], [3.91, 7.325, 10.78], [3.596, 3.694, 6.666], [5.059, 10.08, 8.486], [7.827, 4.81, 12.141], [10.472, 3.584, 12.987], [6.486, 5.054, 12.944], [6.858, 1.654, 14.155], [3.265, 9.666, 13.922], [6.963, 6.134, 8.254], [6.933, 4.547, 8.544], [9.393, 10.149, 11.174], [4.485, 0.013, 5.276], [8.221, 6.361, 11.698], [4.47, 0.942, 7.79], [7.088, 6.344, 18.77], [0.477, 1.61, 7.933], [4.698, 9.013, 7.338], [1.615, 8.083, 7.125], [1.85, 5.807, 10.936], [10.235, 5.776, 9.401], [4.222, 6.594, 6.619], [8.343, 0.625, 11.945], [8.923, 4.19, 13.182], [10.227, 4.294, 7.275], [6.672, 10.283, 8.653], [4.685, 8.643, 11.239], [4.801, 2.954, 12.723], [5.058, 1.201, 6.273], [2.428, 8.435, 14.438], [3.952, 9.093, 5.874], [9.94, 0.151, 9.742], [4.401, 7.62, 5.338], [2.312, 8.982, 5.916], [0.42, 6.954, 7.053], [4.237, 10.353, 15.051], [8.428, 6.353, 7.551], [4.2, 3.439, 9.75], [5.656, 6.439, 7.361], [8.692, 8.726, 10.821], [4.059, 3.789, 8.214], [4.924, 1.962, 11.556], [3.618, 2.111, 10.531], [7.261, 3.292, 9.49], [4.502, 2.638, 5.822], [7.608, 0.792, 7.754], [0.862, 3.185, 7.75], [8.03, 2.126, 8.625], [7.572, 7.605, 10.884], [9.949, 3.045, 15.369], [0.772, 4.84, 10.269], [9.959, 5.845, 7.792], [2.048, 3.235, 6.65], [0.544, 7.214, 16.215], [10.395, 0.1, 8.187], [6.946, 7.123, 9.495], [1.39, 3.783, 9.177], [3.802, 5.15, 6.018], [4.552, 9.641, 9.943], [5.841, 0.687, 11.83], [8.996, 0.065, 7.325], [0.932, 4.56, 13.852], [3.393, 5.936, 11.455], [0.916, 9.347, 7.926], [7.058, 0.539, 12.993], [5.771, 2.758, 10.023], [6.233, 8.164, 11.646], [6.688, 1.162, 6.438], [0.119, 3.918, 11.389], [2.917, 7.122, 7.534], [7.93, 3.82, 10.84], [3.88, 9.969, 20.767], [1.319, 0.518, 20.508], [9.058, 2.513, 20.057], [6.764, 0.039, 24.7], [5.843, 6.423, 16.995], [1.569, 4.766, 16.546], [8.694, 5.816, 23.06], [1.449, 3.113, 20.004], [3.991, 6.07, 16.166], [9.958, 3.775, 22.319], [0.167, 9.988, 12.143], [8.306, 4.209, 19.099], [8.036, 8.206, 19.234], [9.286, 5.156, 17.577], [5.372, 2.818, 18.693], [5.28, 6.158, 20.128], [0.135, 2.154, 21.345], [5.291, 5.616, 23.57], [9.003, 7.415, 20.891], [5.585, 2.213, 21.858], [8.892, 9.927, 20.04], [3.604, 9.207, 23.528], [8.405, 0.977, 18.734], [10.358, 5.714, 21.802], [7.63, 7.394, 22.354], [2.15, 6.424, 18.471], [6.162, 8.079, 15.926], [5.287, 4.467, 17.522], [6.676, 4.617, 24.544], [6.959, 5.484, 15.522], [0.396, 7.317, 22.824], [5.524, 9.658, 23.51], [1.717, 1.47, 18.7], [8.652, -0.057, 16.638], [7.438, 2.482, 22.61], [6.274, 5.903, 21.855], [5.423, 1.463, 17.074], [3.591, 2.977, 15.275], [2.016, 2.279, 22.445], [3.707, 7.237, 21.191], [2.768, 0.351, 22.272], [6.089, 7.686, 23.68], [0.294, 1.989, 13.073], [5.725, 10.008, 20.116], [3.311, 2.757, 18.01], [6.409, 0.071, 21.892], [4.65, 3.903, 22.546], [6.473, 8.197, 20.689], [3.537, 6.347, 24.072], [2.87, 3.825, 21.336], [9.995, 5.307, 19.872], [9.761, 8.682, 15.832], [8.572, 9.073, 22.971], [9.916, 0.607, 22.415], [6.438, 1.373, 19.832], [8.928, 2.203, 24.649], [9.262, 7.986, 17.718], [1.864, 5.442, 22.037], [4.484, 1.093, 23.096], [0.205, 6.525, 18.296], [7.616, 2.739, 17.925], [8.206, 0.732, 23.53], [3.834, 4.796, 19.756], [10.235, 9.137, 21.588], [8.33, 3.858, 23.745], [6.841, 9.677, 18.412], [0.664, 8.07, 19.825], [4.163, 2.289, 20.467], [2.487, 7.475, 22.828], [1.482, 9.406, 22.576], [3.534, 1.301, 16.348], [3.173, 4.877, 17.669], [4.717, 7.343, 18.569], [3.595, 5.925, 13.02], [6.789, 7.291, 13.993], [2.796, 8.451, 19.331], [1.565, 1.572, 16.459], [2.28, 6.308, 14.809], [7.059, 9.632, 13.784], [9.348, 5.079, 15.465], [4.133, 9.272, 12.593], [2.979, -0.005, 18.086], [5.634, 3.602, 14.617], [6.442, 4.098, 19.974], [8.847, 7.481, 14.642], [10.302, 1.206, 18.211], [6.515, 10.295, 15.976], [1.481, 3.236, 15.376], [-0.012, 10.336, 14.742], [2.275, 0.393, 13.458], [10.086, 1.312, 16.183]]}, "run_times": ["melt and quench of 2 cells with the learned potential PET-MAD, 64 runs (163 atoms): 2,871 to 4,697 s each on 4 vCPUs (AMD EPYC).", "r²SCAN relaxation in VASP, 126 runs (163 atoms): 988 to 4,144 s each on 16 vCPUs (AMD EPYC, Intel Xeon).", "HSE06 single point in VASP, 4 runs (163 atoms): 1,244 to 1,640 s each on 16 vCPUs (AMD EPYC, Intel Xeon)."]}